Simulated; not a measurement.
{"formula": "ScMgZrZn", "space_group": "P4mm", "property": "plasma frequency and Fermi velocity", "method": {"name": "r²SCAN", "program": "The DFT code and BoltzTraP2 26.3.1", "known_error": "In our tests on 28 metals, its plasma frequencies missed the measured ones by 13% in the median and were mostly too high, most of all in the magnets Fe and FeSn, at 1.7 and 2.6 times the measured."}, "notes": ["BoltzTraP2 interpolated the bands from 228 irreducible k-points. The sums over the Fermi surface are at 300 K, without spin–orbit coupling. The plasma frequency is Drude's, unscreened. All electrons are taken to have one mean free path λ, which isn't calculated. Correlations that make electrons heavier are left out.", "These are the figures of the magnetic order that is given, and can change much with that order."], "caution": "The crystal's structure or ground state is in some doubt; see the notes after the results.", "values": {"plasma_frequency_eV": 2.79, "rms_fermi_velocity_1e5_m_per_s": 3.57, "resistivity_times_mean_free_path_1e-16_ohm_m2": 23.6, "lowest_plasma_frequency_eV": 2.58, "highest_plasma_frequency_eV": 3.17, "resistivity_times_mean_free_path_along_best_axis_1e-16_ohm_m2": 17.9, "resistivity_times_mean_free_path_along_worst_axis_1e-16_ohm_m2": 28.2, "spin_polarisation_of_current_percent": -6}, "structure": {"cell": {"a": 3.328, "c": 7.406}, "sites": [["Sc", "1a", 0, 0, 0], ["Mg", "1b", 0.5, 0.5, 0.2778], ["Zr", "1a", 0, 0, 0.5519], ["Zn", "1b", 0.5, 0.5, 0.7833]], "relaxed_in": "r²SCAN", "starting_structure": "a calculated one from the Alexandria database"}, "ground_state": {"method": "r²SCAN", "program": "dft", "energy_above_hull_meV_per_atom": 55, "magnetic_order": "ferromagnetic"}, "notes_on_the_results": {"notes": ["The plasma frequency is 2.58 eV in the ab plane and 3.17 along c, with a root mean square of 2.79.", "The resistivity times λ is 28.2 × 10⁻¹⁶ Ω m² in the ab plane and 17.9 along c, with a harmonic mean of 23.6.", "The mean plasma frequency is 1.91 eV for the majority spin and 2.03 eV for the minority spin, which add in squares. In these sums the two spins have 0.22 and 0.26 states per eV and atom, with root-mean-square velocities of 3.59 and 3.55 × 10⁵ m/s. With one relaxation time, the current's spin polarisation is 6%, in favour of the minority spin.", "The remaining notes are on the crystal's structure and ground state.", "DFT often gives a metal weak moments that the real one lacks, so this one's may not be real."]}, "run_times": {"this_property": ["r²SCAN single point with band energies, 3 runs (4 atoms, 2,700 k-points, spin-polarised): from 18 s (bands at 228 k-points) to 26 s (bands at 320 k-points) on 16 vCPUs (AMD EPYC), summing to 63 s.", "BoltzTraP2, band interpolation and Boltzmann transport, 2 runs (4 atoms, 7 bands): 9 s (105 irreducible k-points) and 10 s (228 irreducible k-points) on 4 vCPUs (AMD EPYC).", "Together these used 18 vCPU-minutes."]}}